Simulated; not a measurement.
{"formula": "Cm4O3Br4", "space_group": "Pmm2", "property": "relaxed structure and formation energy", "method": {"name": "r²SCAN+rVV10", "program": "dft", "known_error": "On compounds of Pa to Cm in our tests, with or without rVV10, it missed over 50 measured formation enthalpies by 0.07 to 0.08 eV per atom and 147 volumes by 2.2% on average."}, "notes": ["DFT took every step of the relaxation. No distortion of lower symmetry was looked for, except any that an order of spins or orbitals brings, so the crystal may be unstable against one.", "The values with spin–orbit coupling rest on a further run, with no atom moved and the spins started along c. All the others leave it out. With Pa to Cm we haven't tested the coupling's effect on the formation energy against measurement, and it can differ much between functionals and between programs.", "The hull is built from a list of measured and predicted phases of these elements, in the same method. Most of those were relaxed by a learned potential and then loosely by DFT, which in a few left the potential's cell as it was.", "In our tests the cohesive energies of Th to Cm missed by up to 1 eV per atom.", "The density takes Cm's mass number as 247.", "A label such as Cm1 counts that element's sites, in the structure's order.", "Our list of phases has no other structure of this formula, so none was compared.", "Nearly all the compounds of Cm from which the hull is built are copies of like elements' compounds, so a missing competing phase is likelier than usual.", "Curium has no stable isotope, so this crystal is radioactive.", "r²SCAN+rVV10 can choose the wrong magnetic order, or give one to a crystal that really has none."], "caution": "Some of these results are doubtful; see the notes after them.", "values": {"formation_energy_eV_per_atom": -2.766, "energy_above_hull_meV_per_atom": 13, "cohesive_energy_eV_per_atom": 5.59, "band_gap_eV": 0.71, "gap_is_direct": false, "least_direct_gap_eV": 0.96, "density_g_per_cm3": 9.21, "volume_Å3_per_atom": 22.23, "magnetic_order": "ferrimagnetic", "kind_of_order_is_decided_in_this_method": true, "net_moment_μB_per_formula_unit": 0.0, "formation_energy_with_spin_orbit_eV_per_atom": -2.736, "band_gap_with_spin_orbit_eV": 0.72, "dimensions_of_bonding": 2, "is_polar": true, "nearest_neighbours_Å": {"Cm–O": 2.27, "Cm–Br": 3.15}, "neighbours": {"Cm1": "4 O (2 at 2.29 and 2 at 2.35 Å) and 4 Br at 3.16 Å [CmO₄Br₄ square antiprism]", "Cm2": "2 O at 2.27 Å (112° apart) and 4 Br at 3.16 Å [distorted CmO₂Br₄ trigonal prism]", "Cm3": "3 O (2 at 2.30 and 1 at 2.31 Å) and 4 Br (2 at 3.15 and 2 at 3.16 Å)", "O1 and O2": "4 Cm at 2.27 to 2.35 Å", "Br1, Br2 and Br3": "4 Cm at 3.15 to 3.16 Å"}, "shortest_distances_of_other_pairs_Å": {"Cm–Cm": 3.68}, "lowest_mixture_of_other_formulas": [{"formula": "CmOBr", "space_group": "P4/nmm", "share_of_atoms": 0.818, "formation_energy_eV_per_atom": -3.091, "structure_is_by_analogy": true}, {"formula": "CmBr2", "space_group": "P6_3/mmc", "share_of_atoms": 0.136, "formation_energy_eV_per_atom": -1.834, "structure_is_by_analogy": true}, {"formula": "Cm", "share_of_atoms": 0.045}], "energy_above_that_mixture_meV_per_atom": 13}, "structure": {"cell": {"a": 3.888, "b": 7.791, "c": 8.07}, "sites": [["Cm", "1a", 0, 0, 0], ["Cm", "1b", 0, 0.5, 0.0092], ["Cm", "2h", 0.5, 0.2523, 0.6988], ["O", "1c", 0.5, 0, 0.8502], ["O", "2g", 0, 0.2591, 0.8517], ["Br", "1a", 0, 0, 0.508], ["Br", "1b", 0, 0.5, 0.507], ["Br", "2h", 0.5, 0.2468, 0.1967]], "relaxed_in": "r²SCAN+rVV10", "before_relaxation": {"source": "a guess, made by putting other elements into another crystal's structure, with its cell estimated from like compounds, by learned potentials and a fit to DFT's volumes", "space_group": "Pmm2", "cell": {"a": 3.922, "b": 7.915, "c": 8.239}, "sites": [["Cm", "1a", 0, 0, 0], ["Cm", "1b", 0, 0.5, 0.0088], ["Cm", "2h", 0.5, 0.2494, 0.7269], ["O", "1c", 0.5, 0, 0.8654], ["O", "2g", 0, 0.2591, 0.8656], ["Br", "1a", 0, 0, 0.5417], ["Br", "1b", 0, 0.5, 0.5501], ["Br", "2h", 0.5, 0.2487, 0.1866]]}}, "notes_on_the_results": {"notes": ["Through its 4 O and 4 Br, Cm1 shares faces with 4 Cm, edges with 4 Cm, and corners with 4 Cm. Through its 2 O and 4 Br, Cm2 shares faces with 2 Cm, edges with 2 Cm, and corners with 8 Cm (Cm–O/Br–Cm 109 to 121°). Through its 3 O and 4 Br, Cm3 shares faces with 3 Cm, edges with 3 Cm, and corners with 6 Cm.", "The strongest bonds, judged by their lengths, form layers, and the shortest contact between those is Br–Br at 3.71 Å.", "The formation energy is relative to antiferromagnetic distorted double hcp Cm, O₂ molecules and solid Br₂.", "Its opposed Cm moments are equal, as in an antiferromagnet, and it counts as ferrimagnetic only because no symmetry relates their sites.", "The band gap is indirect, from the zone-boundary point k = (0.5, 0, 0.5) to Γ. Both edges of the gap belong to the spin of the positive moments. The least direct gap within one spin lies at the zone-boundary point k = (0.5, 0, 0). Here k is in the reciprocal axes of the conventional cell.", "At its size, the gap in r²SCAN+rVV10 is typically 20 to 40% too narrow, by our tests, and can be under half the real one."]}, "run_times": {"relaxation_and_ground_state": ["r²SCAN+rVV10 single point, 8 runs (11 atoms, spin-polarised): from 72 s (72 k-points, light settings) to 2.0 min (32 k-points) on 4 vCPUs (Intel Xeon), summing to 13 min.", "r²SCAN+rVV10 single point, 14 runs (spin-polarised): from 13 s (11 atoms, 72 k-points, light settings) to 72 s (11 atoms, 192 k-points) on 16 vCPUs, summing to 9.4 min.", "r²SCAN+rVV10 relaxation, 6 runs (spin-polarised): from 34 s (11 atoms, 160 k-points, 2 steps) to 12 min (22 atoms, 36 k-points, 9 steps) on 16 vCPUs, summing to 21 min.", "r²SCAN+rVV10 single point with band energies, 3 runs (11 atoms, spin-polarised): from 14 s (60 k-points, bands at 15 k-points) to 79 s (192 k-points, bands at 121 k-points) on 16 vCPUs, summing to 2.4 min.", "r²SCAN+rVV10+SOC single point with band energies (11 atoms, 60 k-points, bands at 15 k-points): 2.1 min on 16 vCPUs (Intel Xeon).", "Together these used 10 vCPU-hours."]}}